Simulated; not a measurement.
{"formula": "Ag5(BF4)2F4", "space_group": "P-1", "property": "band gap and magnetic moments under pressure", "method": {"name": "r²SCAN, from cells of slightly less and more volume with the shape and atoms relaxed, at 0 K", "program": "dft", "known_error": "In our tests of r²SCAN on nine mostly stiff crystals without moments, the gap's dE/d ln V was on average 1.0 eV from the measured one and its dE/dP 7 meV per GPa, though a soft crystal's error per GPa can be many times that, and those tests say nothing of a magnet's slopes."}, "notes": ["The remaining notes are on the crystal's structure and ground state.", "r²SCAN can choose the wrong magnetic order, or give one to a crystal that really has none."], "caution": "Some of these results are doubtful; see the notes after them.", "values": {"gap_slope_with_pressure_meV_per_GPa": -17.1, "gap_slope_with_log_volume_eV": 0.68, "least_direct_gap_slope_with_log_volume_eV": 0.7, "log_moment_slope_with_log_volume": 0.25, "hydrostatic_bulk_modulus_GPa": 39.9}, "structure": {"cell": {"a": 6.664, "b": 6.765, "c": 6.704, "alpha": 64.77, "beta": 68.29, "gamma": 71.3}, "sites": [["Ag", "1a", 0, 0, 0], ["Ag", "2i", 0.0849, 0.3416, 0.3177], ["Ag", "2i", 0.4454, 0.7853, 0.1844], ["B", "2i", 0.388, 0.7419, 0.6865], ["F", "2i", 0.0716, 0.7107, 0.2816], ["F", "2i", 0.2335, 0.8698, 0.5604], ["F", "2i", 0.193, 0.148, 0.0657], ["F", "2i", 0.2972, 0.5678, 0.8736], ["F", "2i", 0.4407, 0.8747, 0.765], ["F", "2i", 0.4206, 0.3482, 0.4526]], "relaxed_in": "r²SCAN", "starting_structure": "a calculated one from the Alexandria database"}, "ground_state": {"method": "r²SCAN", "program": "dft", "energy_above_hull_meV_per_atom": 14, "band_gap_eV": 0.79, "magnetic_order": "antiferromagnetic"}, "notes_on_the_results": {"notes": ["With 2% less and more volume (steps of 0.02 in ln V), and the shape and atoms relaxed, in the same magnetic order, the pressure changes by +0.82 and −0.77 GPa, which is a bulk modulus of 39.9 GPa. Each 1% of volume changes a by 0.38%, b by 0.16% and c by 0.17%, and the angles too.", "The r²SCAN gap changes by −11 meV when squeezed and by +16 meV when stretched, so dE/d ln V is 0.68 eV and dE/dP is −17.1 meV per GPa.", "The least direct gap changes by −12 meV when squeezed and by +16 meV when stretched, so its dE/d ln V is 0.70 eV and its dE/dP is −17.5 meV per GPa.", "The integral of the spin density's size, which is 0.05 μB per atom, changes by −0.48% when squeezed and by +0.53% when stretched, so d ln m/d ln V is 0.25.", "A slope of under 1 eV in the volume is within the method's error, so even its sign is unsure.", "The remaining notes are on the crystal's structure and ground state.", "The crystal's relaxation moved far from the starting structure.", "Without a U, the gap in r²SCAN of a compound with moments on an open d shell can be several times too narrow."]}, "run_times": {"this_property": ["r²SCAN relaxation in a fixed cell, 11 runs (38 atoms, 90 k-points, spin-polarised): from 2.2 min (4 steps) to 4.1 min (5 steps) on 16 vCPUs (Intel Xeon), summing to 33 min.", "r²SCAN single point with band energies, 3 runs (38 atoms, 90 k-points, bands at 38 k-points, spin-polarised): 48 s to 1.7 min each on 16 vCPUs (Intel Xeon), summing to 3.7 min.", "Together these used 9.8 vCPU-hours."]}}